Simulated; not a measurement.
{"material": "amorphous Ga₁₉Se₈₁", "nominal_atomic_percent": {"Ga": 19.0, "Se": 81.0}, "how_its_cells_were_made": "A learned potential (a NEP) cooled 6 melts of about 100 atoms (starting temperature 1200 K) at 0.7 K/ps, under 0.3 GPa, and another, PET-MAD, annealed them. VASP, in r²SCAN+rVV10 without spin, then relaxed each glass's atoms and volume at 0 K. The melts were cooled under a load, which was chosen to bring six trial glasses near their measured densities. So fast a quench leaves more disorder than a real glass has, and the composition may really crystallise or unmix.", "cell": "Number 6 of 6. One cell's values scatter about the glass's.", "atoms_in_the_cell": {"Ga": 18, "Se": 79}, "structure": {"method": "A learned potential's quench, last relaxed in r²SCAN+rVV10 by our DFT code.", "cubic_cell_side_angstrom": 14.172, "positions_angstrom": {"Ga": [[6.57, 8.57, 1.68], [13.23, 10.4, 2.54], [5.9, 10.54, 11.31], [12.12, 0.34, 8.38], [0.56, 1.13, 10.95], [0.16, 2.35, 5.5], [6.59, 0.12, 12.05], [3.09, 13.06, 12.35], [12.21, 13.65, 1.83], [1.3, 13.83, 7.8], [0.78, 7.08, 1.77], [2.88, 10.1, 2.57], [12.65, 3.38, 9.27], [14.0, 13.13, 4.39], [5.52, 11.92, 0.59], [2.72, 10.38, 9.48], [6.09, 11.38, 4.03], [5.07, 13.19, 8.98]], "Se": [[12.7, 5.13, 13.29], [0.52, 9.44, 12.83], [9.27, 11.57, 4.71], [6.31, 8.23, 11.84], [8.04, 1.31, 4.45], [7.05, 12.01, 12.83], [3.71, 11.63, 4.21], [7.2, 1.95, 8.97], [0.74, 13.21, 11.99], [12.52, 6.22, 4.24], [10.58, 4.55, 13.94], [1.78, 4.12, 5.68], [4.04, 9.72, 6.31], [6.69, 6.28, 1.1], [5.81, 1.08, 3.6], [4.46, 0.35, 10.91], [9.84, 13.67, 13.56], [3.08, 6.72, 8.51], [0.57, 13.53, 1.99], [9.89, 13.48, 7.8], [5.94, 0.65, 7.43], [3.81, 13.53, 0.39], [13.76, 10.84, 4.83], [6.74, 1.75, 13.82], [11.96, 0.36, 4.14], [6.84, 8.96, 4.14], [9.16, 8.91, 6.95], [0.57, 9.4, 9.25], [14.15, 3.36, 13.99], [11.01, 12.17, 6.23], [4.53, 9.65, 0.81], [12.48, 8.83, 13.44], [3.61, 2.81, 6.37], [7.41, 3.58, 12.52], [0.97, 11.3, 1.24], [7.72, 7.71, 8.35], [10.35, 6.22, 3.24], [12.33, 2.4, 7.03], [3.17, 4.86, 0.77], [4.59, 5.11, 9.19], [11.07, 11.68, 13.19], [4.42, 8.73, 8.64], [0.39, 4.77, 9.66], [11.72, 6.39, 7.87], [12.26, 1.4, 10.59], [1.33, 3.13, 12.09], [9.29, 7.77, 13.97], [4.8, 8.01, 4.95], [8.53, 9.69, 0.95], [9.08, 2.75, 2.96], [10.94, 5.1, 9.67], [5.9, 4.7, 7.26], [4.71, 3.02, 4.19], [11.8, 11.81, 10.93], [1.5, 0.31, 5.44], [13.48, 12.61, 8.09], [10.91, 9.5, 8.43], [11.52, 0.97, 0.14], [0.96, 7.95, 11.06], [12.69, 8.2, 1.55], [9.87, 11.12, 9.79], [4.72, 5.71, 2.29], [7.18, 12.4, 2.21], [2.07, 6.75, 13.99], [14.06, 5.1, 2.88], [1.72, 1.65, 8.92], [8.65, 8.14, 11.72], [9.05, 4.7, 4.38], [6.44, 11.23, 9.12], [7.39, 12.33, 5.89], [8.36, 0.52, 10.41], [9.66, 3.24, 12.09], [8.0, 5.39, 8.13], [1.73, 8.28, 3.56], [13.12, 2.33, 3.41], [3.47, 10.68, 11.76], [11.21, 11.53, 1.99], [14.03, 5.93, 7.68], [3.11, 12.2, 7.91]]}}, "density": {"method": "The volume that VASP's r²SCAN+rVV10 gave after the learned potential's quench.", "known_error": "It was about 4% under the measured density in 32 chalcogenide glasses and films.", "g_per_cm3": 4.37}, "thermal_conductivity": {"method": "Calculated by the harmonic theory of Allen and Feldman, in r²SCAN+rVV10 without spin, by our plane-wave PAW DFT code. That relaxed the cell's atoms again at its volume, to 0.003 eV/Å, and found its force constants by perturbation theory, at 420 eV and Γ. They were interpolated to 4×4×4 wavevectors. The long-ranged forces of the Born charges are left out in this cell, where the filled and empty levels at that k-point, which may be a defect's, lie within 0.5 eV, and the levels there are smeared by 0.05 eV. A mode's diffusivity sums its couplings to the others by the heat flux, and we gave that sum's delta function a Gaussian's standard deviation of 0.39 meV, which is four spacings of the lower half of the modes. The modes have Bose–Einstein statistics, and the structure is frozen at every temperature. Anharmonicity, the long free paths of sound waves, any electrons' heat and a film's interfaces are left out.", "known_error": "It usually reads low, and it failed its check on changes. For about 35 chalcogenide glasses and films at room temperature, it gave a median of about 0.75 of the measured value, and 0.6 to 1.15 for eight in ten. Most bulk selenides read about 0.7, as did Ge₂Sb₂Te₅, the best-measured film, while one laboratory's films and two Te-rich glasses mostly read high. It followed the changes among bulk Ge–Ga–Se glasses, but among like tellurides it did worse than assuming none. Other temperatures are unchecked, and many such glasses soften or crystallise below 600 K.", "cautions": ["Some of these results are doubtful; see the notes after them."], "at_300_k_w_per_m_k": 0.15, "along_x_y_and_z_at_300_k_w_per_m_k": [0.156, 0.136, 0.158], "by_temperature_w_per_m_k": {"100 K": 0.136, "150 K": 0.144, "200 K": 0.147, "250 K": 0.149, "300 K": 0.15, "400 K": 0.151, "500 K": 0.151, "600 K": 0.152}, "notes_on_the_results": {"cautions": ["In this cell, some interpolated modes away from Γ are imaginary, and are left out."]}}, "run_times": ["r²SCAN+rVV10 relaxation, perturbation theory and Allen–Feldman sums in our DFT code (97 atoms): 3,220 s on 16 vCPUs (AMD EPYC)."]}